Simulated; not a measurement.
{"formula": "CH3Cl3Te", "space_group": "P2_1/c", "property": "orbital make-up of the electronic states", "method": {"name": "r²SCAN+rVV10, with Löwdin's projections of the states", "program": "our DFT code", "known_error": "In our tests on 61 crystals, our DFT code and VASP agreed within 0.05 eV on a centre and 1 point on a share nine times in ten, but another choice of orbitals often changes a share by 10 to 60% of itself, and typically moves a centre by 0.1 eV, or by 0.3 for an early metal's d and 0.7 for a metal's p."}, "notes": ["Our DFT code projects the states on free atoms' orbitals, made orthogonal by Löwdin's method, and our own script averages over energy, so counts and shares are approximate.", "A shell's centre is the mean energy of the middle 80% of its filled states, over all its element's atoms, and its marks are the means around their 10% and 90% points. Its count includes its share of the bonds, so a formally empty shell has one too.", "Energies are from the valence-band top, and states are counted down to −12 eV, or −17 for C 2p, Te 5s, Te 5p and Cl 3p. A shell may have gaps between its marks, so its centre is a mean and needn't be a level. Weight in a distant band can pull a mark far out, and the centre too.", "The shares of the highest filled and the lowest empty state are means over any states that are degenerate with them. Those within 0.3 eV can differ, since a flatter band nearby can outweigh that state.", "The rest of the states lies in shells that aren't named, such as most elements' outer s, or in no orbital, as between the atoms.", "These states are calculated without spin–orbit coupling, which would split Te 5p.", "The remaining notes are on the crystal's structure and ground state.", "The gap in r²SCAN+rVV10 is typically 20 to 30% too narrow, by our tests."], "values": {"filled_shells": {"C 2p": {"electrons_per_atom": 3.5, "centre_eV": -4.15, "lower_mark_eV": null, "upper_mark_eV": -2.0}, "H 1s": {"electrons_per_atom": 0.6, "centre_eV": -4.5, "lower_mark_eV": -7.8, "upper_mark_eV": -3.0}, "Te 5s": {"electrons_per_atom": 1.8, "centre_eV": -10.48, "lower_mark_eV": -15.5, "upper_mark_eV": -2.6}, "Te 5p": {"electrons_per_atom": 2.8, "centre_eV": null, "lower_mark_eV": null, "upper_mark_eV": -1.6}, "Cl 3p": {"electrons_per_atom": 5.4, "centre_eV": -1.71, "lower_mark_eV": -4.2, "upper_mark_eV": -0.6}}, "shares_within_0.3_eV_of_the_valence_band_top_percent": {"Cl 3p": 74, "Te 5p": 11, "Te 5s": 9, "C 2p": 4, "H 1s": 1, "the rest": 1}, "shares_within_0.3_eV_of_the_conduction_band_bottom_percent": {"Te 5p": 57, "Cl 3p": 31, "H 1s": 2, "C 2p": 1, "the rest": 9}, "shares_of_the_highest_filled_state_percent": {"Cl 3p": 72, "Te 5p": 11, "Te 5s": 11, "C 2p": 4, "H 1s": 1, "the rest": 1}, "shares_of_the_lowest_empty_state_percent": {"Te 5p": 58, "Cl 3p": 30, "H 1s": 3, "the rest": 9}}, "structure": {"cell": {"a": 10.332, "b": 6.287, "c": 10.613, "beta": 121.32}, "sites": [["C", "4e", 0.2196, 0.0409, 0.0411], ["H", "4e", 0.1731, 0.582, 0.4567], ["H", "4e", 0.132, 0.1426, 0.0363], ["H", "4e", 0.3061, 0.1335, 0.037], ["Te", "4e", 0.3254, 0.6186, 0.7473], ["Cl", "4e", 0.1569, 0.0359, 0.3119], ["Cl", "4e", 0.1596, 0.5835, 0.1445], ["Cl", "4e", 0.4964, 0.2467, 0.3648]], "relaxed_in": "r²SCAN+rVV10", "starting_structure": "a measured one from the Crystallography Open Database"}, "ground_state": {"method": "r²SCAN+rVV10", "program": "our DFT code", "energy_above_hull_meV_per_atom": 8, "magnetic_order": "none"}, "notes_on_the_results": {"notes": ["Part of Te 5p lies far down, among the s bands, which pull its lower mark down to −12.5 eV, and can pull its centre too, which comes out at −4.47 eV, so neither is given as a value.", "Part of C 2p lies far down, among the s bands, which pull its lower mark down to −5.8 eV, so that isn't given as a value."]}, "run_times": {"this_property": ["Our DFT code, r²SCAN+rVV10 single point with density of states (32 atoms, 36 k-points, 324-point k-mesh for the density of states): 53 s on 16 vCPUs (AMD EPYC)."]}}